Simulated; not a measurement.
{"formula": "Rb3Ag2CaF9", "space_group": "P-3m1", "property": "magnetic ground state among collinear orders", "method": {"name": "r²SCAN", "program": "dft", "known_error": "On insulators without a U in our tests, it told rightly whether a magnet has a net moment or is an antiferromagnet in 124 of 135, missed measured ordered moments by 0.4 μB on average, and gave an order to 9 of 22 that really have none. Its competing phases and elements may have used any of our builds. Put on one zero, their energies agreed within 0.13 meV per atom in nine of ten, but about one magnetic run in fifty ended in another state."}, "notes": ["The moments are spins alone, and a site's is that within a sphere whose radius is about 0.4 of its atom's shortest bond.", "A label such as F1 counts that element's sites, in the structure's order."], "caution": "Some of these results are doubtful; see the notes after them.", "structure": {"cell": {"a": 6.211, "c": 7.607}, "sites": [["Rb", "1a", 0, 0, 0], ["Rb", "2d", "1/3", "2/3", 0.331], ["Ag", "2d", "1/3", "2/3", 0.8375], ["Ca", "1b", 0, 0, 0.5], ["F", "3e", 0.5, 0, 0], ["F", "6i", 0.1665, 0.8335, 0.67]], "relaxed_in": "r²SCAN", "starting_structure": "a calculated one from the Alexandria database"}, "values": {"magnetic_order": "antiferromagnetic", "kind_of_order_is_decided_in_this_method": true, "net_moment_μB_per_formula_unit": 0.0, "site_moments_μB": {"Ag": [0.48, -0.48], "F1": [0.15, -0.15, 0.0], "F2": [0.05, -0.05]}, "list_of_orders": [{"order": "the ground state's order (spins opposed in 1/3 of the Ag–Ag pairs at 4.36 Å, 2/3 at 6.22 Å and 1/3 at 6.25 Å)", "energy_meV_per_magnetic_atom": -1.3}, {"order": "spins opposed in 1/3 of the Ag–Ag pairs at 4.36 Å, 2/3 at 6.22 Å and 2/3 at 6.25 Å", "energy_meV_per_magnetic_atom": -1.1}, {"order": "spins opposed in none of the Ag–Ag pairs at 4.36 Å, none at 6.22 Å and all at 6.25 Å (0.6 μB on Ag)", "energy_meV_per_magnetic_atom": -0.6}, {"order": "parallel spins (0.6 μB on Ag)", "energy_meV_per_magnetic_atom": 0}]}, "ground_state": {"method": "r²SCAN", "program": "dft", "energy_above_hull_meV_per_atom": 27}, "notes_on_the_results": {"notes": ["By their coarse meshes of k-points, the list's energies can be several meV off.", "Spins are opposed in 1/3 of the Ag–Ag pairs at 4.36 Å and in 2/3 at 6.21 Å. The spins form (100) layers 1.8 to 3.6 Å apart, two up and two down. The pairs that F bridges at over 140° are Ag–F–Ag at 4.36 Å (180°), 1/3 opposed.", "This is the lowest state found from ten collinear starts. The list's distances and energies, per Ag, are from rougher runs with fewer k-points, on the structure relaxed from parallel spins. With the two compared states relaxed and with the full k-points, this state lies 6.5 meV per Ag below parallel spins. The list leaves out further states, from +29 up. In the list, the state at 0 is a metal.", "In its magnetic order, a distortion strains the crystal by up to 1.0% and shifts atoms by up to 0.03 Å, which is averaged out in the structure that is given. Before that averaging, Ag has 6 F at 2.15 to 2.22 Å.", "Without a U, the gap in r²SCAN of a compound with moments on an open d shell can be several times too narrow."]}}